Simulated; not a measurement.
{"formula": "Cu3SbS3", "space_group": "P2_1/c", "property": "effective masses", "method": {"name": "r²SCAN without spin–orbit coupling or phonons, as the bare bands' conductivity masses, averaged over each edge's carriers at 300 K", "program": "The DFT code and BoltzTraP2 26.3.1"}, "notes": ["A carrier's mass is the harmonic mean over directions.", "The distance to the next band is the least at one k-point, among the states within 0.1 eV of the edge.", "Spin–orbit coupling on its heavy atoms can change the masses markedly.", "Coordinates of k are in the reciprocal axes of the conventional cell.", "The remaining notes are on the crystal's structure and ground state.", "r²SCAN puts Cu's and Ag's filled d levels too high, so such a compound's gap is typically 0.6 to 1.1 eV too narrow, and can close."], "caution": "Some of these results are doubtful; see the notes after them.", "values": {"electron_mass_mₑ": 0.99, "electron_masses_by_direction_mₑ": {"along c": 0.76, "along b": 0.84, "along a": 1.9}, "electron_density_of_states_mass_mₑ": 2.8, "effective_density_of_conduction_states_at_300_K_per_cm3": 1.2e+20, "conduction_bottom_at": "zone-boundary point k = (0, 0.5, 0)", "distance_to_the_next_conduction_band_eV": 0.0, "hole_mass_mₑ": 0.91, "hole_masses_by_direction_mₑ": {"along b": 0.49, "at 20° from a": 1.3, "at 20° from the normal to the ab plane": 2.0}, "hole_density_of_states_mass_mₑ": 1.0, "effective_density_of_valence_states_at_300_K_per_cm3": 2.5e+19, "valence_top_at": "Γ", "distance_to_the_next_valence_band_eV": 0.04}, "structure": {"cell": {"a": 7.771, "b": 10.202, "c": 13.441, "beta": 90.21}, "sites": [["Cu", "4e", 0.0541, 0.0477, 0.14], ["Cu", "4e", 0.1556, 0.5933, 0.7979], ["Cu", "4e", 0.2243, 0.1029, 0.575], ["Cu", "4e", 0.3046, 0.6064, 0.3273], ["Cu", "4e", 0.3388, 0.1038, 0.0474], ["Cu", "4e", 0.4376, 0.5339, 0.9006], ["Sb", "4e", 0.2138, 0.7466, 0.0546], ["Sb", "4e", 0.2867, 0.2425, 0.8028], ["S", "4e", 0.0568, 0.2365, 0.6713], ["S", "4e", 0.1807, 0.0741, 0.41], ["S", "4e", 0.1832, 0.0644, 0.9098], ["S", "4e", 0.3097, 0.5669, 0.6584], ["S", "4e", 0.3294, 0.5709, 0.1634], ["S", "4e", 0.4477, 0.7529, 0.9264]], "relaxed_in": "r²SCAN", "starting_structure": "a calculated one from the Materials Project"}, "ground_state": {"method": "r²SCAN", "program": "dft", "energy_above_hull_meV_per_atom": 44, "magnetic_order": "none"}, "notes_on_the_results": {"notes": ["Two bands meet at the conduction bottom, to within 5 meV.", "The gap of these bands, 1.03 eV, is well under HSE06's with spin–orbit coupling, 1.74, so their edges may be other states than the real ones, or have other shapes."], "on_the_method": {"known_error": "These bands' gap is far from HSE06's, which our tests don't cover, and a light band's mass can then be off by a factor of two or more."}}, "run_times": {"this_property": ["r²SCAN single point with band energies, 9 runs (56 atoms, 12 k-points): from 12 s (bands at 1 k-point) to 4.8 min (bands at 160 k-points) on 16 vCPUs (AMD EPYC), summing to 25 min.", "BoltzTraP2, band interpolation and Boltzmann transport (56 atoms, 12 bands, 633 irreducible k-points): 8 s on 4 vCPUs (AMD EPYC).", "Together these used 6.7 vCPU-hours."]}}